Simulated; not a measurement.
{"formula": "Sr3Fe2TiO9", "space_group": "P-3m1", "property": "electric field gradients and quadrupole couplings", "method": {"name": "r²SCAN+U (U = 2.5 eV on Fe and 1.4 eV on Ti)", "program": "dft", "known_error": "In our tests on 74 crystals, none a known magnet or with a U, 83 quadrupole couplings lay typically 10% from the measured ones, but small ones can be far off, and in four salts with nearly degenerate d orbitals Fe's Mössbauer splittings were mostly 1.6 to 3 times too large."}, "notes": ["The gradients are for atoms at rest. Vzz is the tensor's principal value of largest size. A coupling is the size of eQVzz/h, for the isotope's tabulated quadrupole moment Q (Stone, IAEA, INDC(NDS)-0833, 2021). A site's number counts its element's sites in the structure's order.", "The gradients are those of the magnetic state, whose order, uneven filling of the orbitals or slight distortion can give a site a gradient or an asymmetry that the structure's symmetry forbids. Where it makes a site's atoms differ, the largest is given. An NQR line leaves out the hyperfine field of that order, which would split it.", "The remaining notes are on the crystal's structure and ground state.", "r²SCAN+U can choose the wrong magnetic order, or give one to a crystal that really has none."], "caution": "Some of these results are doubtful; see the notes after them.", "structure": {"cell": {"a": 5.475, "c": 6.697}, "sites": [["Sr", "1a", 0, 0, 0], ["Sr", "2d", "1/3", "2/3", 0.3313], ["Fe", "2d", "1/3", "2/3", 0.8332], ["Ti", "1b", 0, 0, 0.5], ["O", "3e", 0.5, 0, 0], ["O", "6i", 0.1674, 0.8326, 0.6681]], "relaxed_in": "r²SCAN+U (U = 2.5 eV on Fe and 1.4 eV on Ti)", "starting_structure": "a calculated one from the Alexandria database"}, "values": {"sites": {"Sr1": {"Vzz_1e21_V_per_m2": -0.12, "asymmetry": 0.0, "isotope": "87Sr", "quadrupole_coupling_size_MHz": 0.881, "highest_NQR_line_MHz": 0.147}, "Sr2": {"Vzz_1e21_V_per_m2": -0.01}, "Fe": {"Vzz_1e21_V_per_m2": 0.15, "asymmetry": 0.0}, "Ti": {"Vzz_1e21_V_per_m2": -0.12, "asymmetry": 0.0, "Vzz_axis": "along c", "isotope": "49Ti", "quadrupole_coupling_size_MHz": 0.721, "highest_NQR_line_MHz": 0.155}, "O1": {"Vzz_1e21_V_per_m2": 14.6, "asymmetry": 0.01, "isotope": "17O", "quadrupole_coupling_size_MHz": 9.04, "highest_NQR_line_MHz": 2.71}, "O2": {"Vzz_1e21_V_per_m2": 6.82, "asymmetry": 0.0, "isotope": "17O", "quadrupole_coupling_size_MHz": 4.22, "highest_NQR_line_MHz": 1.27}}}, "ground_state": {"method": "r²SCAN+U", "program": "dft", "energy_above_hull_meV_per_atom": 14, "magnetic_order": "ferromagnetic"}, "notes_on_the_results": {"notes": ["At Ti, a coarser mesh of k-points changes the gradient by 17%.", "At Sr1, Sr2, Fe, O1 and O2, a coarser mesh of k-points may change the gradient by up to a quarter, or by 0.04 × 10²¹ V/m² where it is small.", "At Sr2 the asymmetry comes out as 0.00, and 87Sr's coupling and highest NQR line as 0.103 and 0.017 MHz. Only Vzz is given as a value, and it shows only that the gradient is near zero, since in a metal so small a one may be mostly the k-mesh's noise.", "The remaining notes are on the crystal's structure and ground state.", "The Fe ions lie on a symmetry axis and, by a rough count from the net moment, may have their d level partly filled, and no run started from a Jahn–Teller distortion that alternates from ion to ion. So r²SCAN+U could have missed a gap that needs such a distortion, or an order of the orbitals or charges.", "The electrons with a U may settle in several states, and this is the lowest that a search found in this cell.", "The crystal comes out as a metal with its U, which suits insulators: a U favours moments, and an order of charges or orbitals that would open a gap can be missed."]}, "run_times": {"this_property": ["r²SCAN+U single point with electric field gradients, 2 runs (15 atoms, spin-polarised): 26 s (486 k-points) and 43 s (1,152 k-points) on 16 vCPUs (AMD EPYC)."]}}